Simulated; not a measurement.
{"formula": "C12H18Au2CuN6", "space_group": "P2_1", "property": "band gap and magnetic moments under pressure", "method": {"name": "r²SCAN+rVV10, from cells of slightly less and more volume with the shape and atoms relaxed, at 0 K", "program": "dft", "known_error": "In our tests of r²SCAN on nine mostly stiff crystals without moments, the gap's dE/d ln V was on average 1.0 eV from the measured one and its dE/dP 7 meV per GPa, though a soft crystal's error per GPa can be many times that, and those tests say nothing of a magnet's slopes."}, "notes": ["Its molecules, chains or layers are only weakly bound to one another, so the modulus, and any slope per GPa, is rough.", "The slopes leave out spin–orbit coupling, which can change them.", "The remaining notes are on the crystal's structure and ground state.", "Without a U, the gap in r²SCAN+rVV10 of a compound with moments on an open d shell can be several times too narrow.", "r²SCAN+rVV10 can choose the wrong magnetic order, or give one to a crystal that really has none."], "caution": "Some of these results are doubtful; see the notes after them.", "values": {"gap_slope_with_pressure_meV_per_GPa": -15.8, "gap_slope_with_log_volume_eV": 0.17, "least_direct_gap_slope_with_log_volume_eV": 0.13, "log_moment_slope_with_log_volume": null, "hydrostatic_bulk_modulus_GPa": 10.8}, "structure": {"cell": {"a": 8.452, "b": 11.115, "c": 8.81, "beta": 100.93}, "sites": [["Cu", "2a", 0.0736, 0.0068, 0.176], ["Au", "2a", 0.4776, 0.5234, 0.1802], ["Au", "2a", 0.4989, 0.7701, 0.9696], ["C", "2a", 0.0588, 0.7319, 0.7239], ["C", "2a", 0.0489, 0.762, 0.3067], ["C", "2a", 0.1499, 0.4103, 0.641], ["C", "2a", 0.1961, 0.5402, 0.6824], ["C", "2a", 0.2472, 0.5284, 0.0845], ["C", "2a", 0.3009, 0.5909, 0.5746], ["C", "2a", 0.299, 0.017, 0.7011], ["C", "2a", 0.2954, 0.3306, 0.6358], ["C", "2a", 0.3227, 0.8489, 0.0503], ["C", "2a", 0.3229, 0.1905, 0.1055], ["C", "2a", 0.4073, 0.3847, 0.5369], ["C", "2a", 0.4519, 0.5134, 0.5868], ["N", "2a", 0.0422, 0.6039, 0.6827], ["N", "2a", 0.0514, 0.3661, 0.7524], ["N", "2a", 0.1113, 0.5295, 0.0279], ["N", "2a", 0.1745, 1.014, 0.6181], ["N", "2a", 0.222, 0.8978, 0.0988], ["N", "2a", 0.2181, 0.1396, 0.1451], ["H", "2a", 0.0295, 0.0926, 0.4241], ["H", "2a", 0.0224, 0.1924, 0.6502], ["H", "2a", 0.1324, 0.7803, 0.6551], ["H", "2a", 0.0695, 0.4111, 0.5277], ["H", "2a", 0.1017, 0.7234, 0.2146], ["H", "2a", 0.0601, 0.273, 0.2934], ["H", "2a", 0.1137, 0.7401, 0.8456], ["H", "2a", 0.1448, 0.7931, 0.3989], ["H", "2a", 0.1273, 0.3422, 0.8523], ["H", "2a", 0.234, 0.59, 0.4551], ["H", "2a", 0.2655, 0.5444, 0.8008], ["H", "2a", 0.2563, 0.2407, 0.5951], ["H", "2a", 0.3343, 0.684, 0.6056], ["H", "2a", 0.3486, 0.3835, 0.4145], ["H", "2a", 0.3628, 0.3195, 0.7548], ["H", "2a", 0.5329, 0.5523, 0.5172], ["H", "2a", 0.5172, 0.5134, 0.7066], ["H", "2a", 0.4846, 0.8289, 0.4533]], "relaxed_in": "r²SCAN+rVV10", "starting_structure": "a measured one from the Crystallography Open Database"}, "ground_state": {"method": "r²SCAN+rVV10", "program": "dft", "energy_above_hull_meV_per_atom": 219, "band_gap_eV": 1.72, "band_gap_with_spin_orbit_eV": 1.67, "magnetic_order": "antiferromagnetic", "kind_of_order_is_decided_in_this_method": false}, "notes_on_the_results": {"notes": ["With 2% less and more volume (steps of 0.02 in ln V), and the shape and atoms relaxed, in the same magnetic order, the pressure changes by +0.23 and −0.20 GPa, which is a bulk modulus of 10.8 GPa. Each 1% of volume changes a by −0.11%, b by 0.20% and c by 0.90%, and the angles too.", "The r²SCAN+rVV10 gap changes by −3 meV when squeezed and by +3 meV when stretched, so dE/d ln V is 0.17 eV and dE/dP is −15.8 meV per GPa.", "The least direct gap changes by −2 meV when squeezed and by +3 meV when stretched, so its dE/d ln V is 0.13 eV and its dE/dP is −12.0 meV per GPa.", "The moments are too weak for a slope, at 0.031 μB per atom. From the squeezed cell to the stretched one, the integral of the spin density's size is 0.031, 0.031 and 0.031 μB per atom.", "A slope of under 1 eV in the volume is within the method's error, so even its sign is unsure.", "The remaining notes are on the crystal's structure and ground state.", "Its volume ends 9% smaller and its cell's c ends 10% shorter than in the measured structure from which it began. The calculation leaves out thermal and zero-point expansion.", "The magnetic order is undecided, since the lowest states are too close to rank with confidence.", "The gap depends on the order: in r²SCAN+rVV10 and on the same k-points, another state, with a net moment of 1.0 μB per formula unit, has a gap that is 0.11 eV narrower."]}, "run_times": {"this_property": ["r²SCAN+rVV10 relaxation in a fixed cell, 9 runs (78 atoms, 60 k-points, spin-polarised): from 1.7 min (1 step) to 13 min (5 steps) on 16 vCPUs, summing to 73 min.", "r²SCAN+rVV10 single point with band energies, 3 runs (78 atoms, 60 k-points, spin-polarised): from 3.3 min to 5.2 min (both of those: bands at 33 k-points) on 16 vCPUs (Intel Xeon), summing to 12 min.", "Together these used 23 vCPU-hours."]}}